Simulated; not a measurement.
{"formula": "HfTi2AgN", "space_group": "P4/mmm", "property": "relaxed structure and formation energy", "method": {"name": "r²SCAN", "program": "dft", "known_error": "On compounds other than oxides and halides in our tests, it missed measured formation enthalpies by 0.06 eV per atom and volumes by 1.6% on average. Its competing phases and elements may have used any of our builds. Put on one zero, their energies agreed within 0.13 meV per atom in nine of ten, but about one magnetic run in fifty ended in another state."}, "notes": ["A learned potential took the relaxation's first steps, and DFT finished it. No distortion of lower symmetry was looked for, except any that an order of spins or orbitals brings, so the crystal may be unstable against one.", "The values with spin–orbit coupling rest on a further run, with no atom moved and the spins started along c. All the others leave it out.", "The hull is built from a list of measured and predicted phases of these elements, in the same method. Most of those were relaxed by a learned potential and then loosely by DFT, which in a few left the potential's cell as it was.", "In our tests the cohesive energies of 22 transition metals missed by 0.4 eV per atom on average, and a compound carries its elements' errors in proportion.", "The states at the Fermi level are averaged over about 0.1 eV.", "The formation energy is relative to hcp Hf, ω-Ti (lower in r²SCAN than its usual form), fcc Ag and N₂ molecules.", "Our list of phases has no other structure of this formula, so none was compared."], "caution": "Some of these results are doubtful; see the notes after them.", "values": {"formation_energy_eV_per_atom": -0.842, "energy_above_hull_meV_per_atom": 77, "cohesive_energy_eV_per_atom": 5.52, "band_gap_eV": 0.0, "states_at_fermi_level_per_eV_per_atom": 0.42, "unenhanced_sommerfeld_coefficient_mJ_per_K2_per_mol_of_atoms": 0.98, "density_g_per_cm3": 8.69, "volume_Å3_per_atom": 15.14, "magnetic_order": "antiferromagnetic", "kind_of_order_is_decided_in_this_method": true, "net_moment_μB_per_formula_unit": 0.0, "formation_energy_with_spin_orbit_eV_per_atom": -0.844, "band_gap_with_spin_orbit_eV": 0.0, "states_at_fermi_level_with_spin_orbit_per_eV_per_atom": 0.42, "dimensions_of_bonding": 3, "is_polar": false, "nearest_neighbours_Å": {"Ti–N": 2.07, "Hf–N": 2.21, "Hf–Ag": 2.93}, "neighbours": {"Hf": "2 N at 2.21 Å (180° apart), 4 Ag at 2.93 Å and 8 Ti at 3.03 Å", "Ti": "2 N at 2.07 Å (180° apart), 4 Ti at 2.93 Å, 4 Hf at 3.03 Å and 4 Ag at 3.03 Å", "Ag": "4 Hf at 2.93 Å and 8 Ti at 3.03 Å [cuboctahedron]", "N": "4 Ti at 2.07 Å and 2 Hf at 2.21 Å [NTi₄Hf₂ octahedron]"}, "lowest_mixture_of_other_formulas": [{"formula": "Ti2N", "space_group": "P4_2/mnm", "share_of_atoms": 0.6, "formation_energy_eV_per_atom": -1.458, "structure_is_from": "the Materials Project"}, {"formula": "HfAg", "space_group": "P4/nmm", "share_of_atoms": 0.4, "formation_energy_eV_per_atom": -0.11, "structure_is_from": "the Materials Project"}], "energy_above_that_mixture_meV_per_atom": 77}, "structure": {"cell": {"a": 4.138, "c": 4.422}, "sites": [["Hf", "1a", 0, 0, 0], ["Ti", "2e", 0, 0.5, 0.5], ["Ag", "1c", 0.5, 0.5, 0], ["N", "1b", 0, 0, 0.5]], "relaxed_in": "r²SCAN", "before_relaxation": {"source": "a calculated one from the Alexandria database", "space_group": "P4/mmm", "cell": {"a": 4.17, "c": 4.417}, "sites": [["Hf", "1a", 0, 0, 0], ["Ti", "2e", 0, 0.5, 0.5], ["Ag", "1c", 0.5, 0.5, 0], ["N", "1b", 0, 0, 0.5]]}}, "notes_on_the_results": {"notes": ["DFT often gives a metal weak moments that the real one lacks, so this one's may not be real."]}, "run_times": {"relaxation_and_ground_state": ["The learned potential PET-MAD, first guess at the structure, which DFT may not use (5 atoms): 12 s on 4 vCPUs (AMD EPYC).", "r²SCAN single point, 12 runs: from 6 s (5 atoms, 128 k-points, spin-polarised) to 36 s (10 atoms, 576 k-points, spin-polarised) on 4 vCPUs (AMD EPYC), summing to 3.5 min.", "r²SCAN relaxation (5 atoms, 490 k-points, spin-polarised, 5 steps): 17 s on 4 vCPUs (AMD EPYC).", "r²SCAN relaxation, 4 runs (10 atoms, spin-polarised): from 19 s (245 k-points, 4 steps) to 22 s (576 k-points, 4 steps) on 16 vCPUs (AMD EPYC), summing to 82 s.", "r²SCAN single point with band energies (10 atoms, 576 k-points, bands at 148 k-points, spin-polarised): 19 s on 16 vCPUs (AMD EPYC).", "r²SCAN single point with density of states (10 atoms, 128 k-points, 1,024-point k-mesh for the density of states, spin-polarised): 13 s on 16 vCPUs (AMD EPYC).", "r²SCAN+SOC single point with density of states (10 atoms, 128 k-points, 1,024-point k-mesh for the density of states): 33 s on 16 vCPUs (AMD EPYC).", "Together these used 55 vCPU-minutes."]}}